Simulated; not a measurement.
{"formula": "Sr2Rh3IrGa4", "space_group": "P-4m2", "property": "plasma frequency and Fermi velocity", "method": {"name": "r²SCAN", "program": "The DFT code and BoltzTraP2 26.3.1", "known_error": "In our tests on 28 metals, its plasma frequencies missed the measured ones by 13% in the median and were mostly too high, most of all in the magnets Fe and FeSn, at 1.7 and 2.6 times the measured."}, "notes": ["BoltzTraP2 interpolated the bands from 276 irreducible k-points. The sums over the Fermi surface are at 300 K, without spin–orbit coupling. The plasma frequency is Drude's, unscreened. All electrons are taken to have one mean free path λ, which isn't calculated. Correlations that make electrons heavier are left out."], "values": {"plasma_frequency_eV": 3.46, "rms_fermi_velocity_1e5_m_per_s": 4.85, "resistivity_times_mean_free_path_1e-16_ohm_m2": 21.0, "lowest_plasma_frequency_eV": 2.15, "highest_plasma_frequency_eV": 3.96, "resistivity_times_mean_free_path_along_best_axis_1e-16_ohm_m2": 16.3, "resistivity_times_mean_free_path_along_worst_axis_1e-16_ohm_m2": 49.0}, "structure": {"cell": {"a": 4.36, "c": 10.003}, "sites": [["Sr", "2g", 0, 0.5, 0.2391], ["Rh", "1a", 0, 0, 0], ["Rh", "2g", 0, 0.5, 0.621], ["Ir", "1b", 0.5, 0.5, 0], ["Ga", "1c", 0.5, 0.5, 0.5], ["Ga", "1d", 0, 0, 0.5], ["Ga", "2g", 0, 0.5, 0.8779]], "relaxed_in": "r²SCAN", "starting_structure": "a calculated one from the Alexandria database"}, "ground_state": {"method": "r²SCAN", "program": "dft", "energy_above_hull_meV_per_atom": 45, "magnetic_order": "none"}, "notes_on_the_results": {"notes": ["The plasma frequency is 3.96 eV in the ab plane and 2.15 along c, with a root mean square of 3.46. On their own k-mesh, these sums have 0.37 states per eV and atom at the Fermi level.", "The resistivity times λ is 16.3 × 10⁻¹⁶ Ω m² in the ab plane and 49.0 along c, with a harmonic mean of 21.0."]}, "run_times": {"this_property": ["r²SCAN single point with band energies (10 atoms, 256 k-points, bands at 50 k-points): 26 s on 4 vCPUs (AMD EPYC).", "r²SCAN single point with band energies, 4 runs (10 atoms, 256 k-points): from 15 s (bands at 126 k-points) to 32 s (bands at 320 k-points) on 16 vCPUs (AMD EPYC), summing to 95 s.", "BoltzTraP2, band interpolation and Boltzmann transport, 3 runs (10 atoms, 8 bands): from 4 s (50 irreducible k-points) to 6 s (276 irreducible k-points) on 4 vCPUs (AMD EPYC), summing to 14 s.", "Together these used 28 vCPU-minutes."]}}